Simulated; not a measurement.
{"formula": "Zr6CoGa2H10", "space_group": "P-62c", "property": "electric field gradients and quadrupole couplings", "method": {"name": "r²SCAN", "program": "dft", "known_error": "In our tests on 74 crystals, none a known magnet or with a U, 83 quadrupole couplings lay typically 10% from the measured ones, but small ones can be far off, and in four salts with nearly degenerate d orbitals Fe's Mössbauer splittings were mostly 1.6 to 3 times too large."}, "notes": ["The gradients are for atoms at rest. Vzz is the tensor's principal value of largest size. A coupling is the size of eQVzz/h, for the isotope's tabulated quadrupole moment Q (Stone, IAEA, INDC(NDS)-0833, 2021). A site's number counts its element's sites in the structure's order.", "The gradients are those of the magnetic state, whose order, uneven filling of the orbitals or slight distortion can give a site a gradient or an asymmetry that the structure's symmetry forbids. Where it makes a site's atoms differ, the largest is given. An NQR line leaves out the hyperfine field of that order, which would split it.", "Our tests had no ²H.", "The remaining notes are on the crystal's structure and ground state.", "r²SCAN can give a metal moments that are too large, or that the real one lacks, and can choose the wrong order."], "caution": "Some of these results are doubtful; see the notes after them.", "structure": {"cell": {"a": 8.05, "c": 7.085}, "sites": [["Zr", "6g", 0.2649, 0, 0], ["Zr", "6h", 0.0481, 0.6263, 0.25], ["Co", "2b", 0, 0, 0.25], ["Ga", "4f", "1/3", "2/3", 0.5507], ["H", "2a", 0, 0, 0], ["H", "6g", 0.723, 0, 0], ["H", "6h", 0.113, 0.409, 0.25], ["H", "6h", 0.2396, 0.1203, 0.25]], "relaxed_in": "r²SCAN", "starting_structure": "a calculated one from the Materials Cloud three-dimensional crystals database, as copied in the data set Massive Atomic Diversity"}, "values": {"sites": {"Zr1": {"Vzz_1e21_V_per_m2": 5.5, "asymmetry": 0.46, "isotope": "91Zr", "quadrupole_coupling_size_MHz": 23.4, "highest_NQR_line_MHz": 6.77}, "Zr2": {"Vzz_1e21_V_per_m2": 4.31, "asymmetry": 0.53, "isotope": "91Zr", "quadrupole_coupling_size_MHz": 18.3, "highest_NQR_line_MHz": 5.24}, "Co": {"Vzz_1e21_V_per_m2": 6.46, "asymmetry": 0.0, "isotope": "59Co", "quadrupole_coupling_size_MHz": 65.6, "highest_NQR_line_MHz": 14.1}, "Ga": {"Vzz_1e21_V_per_m2": 5.07, "asymmetry": 0.0, "Vzz_axis": "along c (towards a neighbouring Ga)", "isotope": "69Ga", "quadrupole_coupling_size_MHz": 21.0, "highest_NQR_line_MHz": 10.5}, "H1": {"Vzz_1e21_V_per_m2": 0.2, "asymmetry": 0.0, "isotope": "2H", "quadrupole_coupling_size_MHz": 0.014, "highest_NQR_line_MHz": 0.01}, "H2": {"Vzz_1e21_V_per_m2": 0.33, "asymmetry": 0.49, "isotope": "2H", "quadrupole_coupling_size_MHz": 0.023, "highest_NQR_line_MHz": 0.02}, "H3": {"Vzz_1e21_V_per_m2": -0.19, "asymmetry": 0.96, "isotope": "2H", "quadrupole_coupling_size_MHz": 0.013, "highest_NQR_line_MHz": 0.013}, "H4": {"Vzz_1e21_V_per_m2": -0.14, "asymmetry": 0.08, "isotope": "2H", "quadrupole_coupling_size_MHz": 0.01, "highest_NQR_line_MHz": 0.008}}}, "ground_state": {"method": "r²SCAN", "program": "dft", "energy_above_hull_meV_per_atom": 95, "magnetic_order": "antiferromagnetic"}, "notes_on_the_results": {"notes": ["By Löwdin's projections, Ga's p orbital along the axis of Vzz holds 0.73 electrons, and the two across it 0.88 each on average. These counts move charge from anions to cations, so they compare only between sites with like neighbours, and to about 0.03 electron. In our tests an imbalance of under 0.2 electron followed the gradient poorly.", "At Zr1, Zr2, Co, H1, H2, H3 and H4, a coarser mesh of k-points may change the gradient by up to a quarter, or by 0.04 × 10²¹ V/m² where it is small.", "Where the asymmetry is near 1, Vzz's sign and axis say little.", "The remaining notes are on the crystal's structure and ground state.", "The ground state's bands, in r²SCAN, touch or overlap only slightly, and that functional can close a real gap."]}, "run_times": {"this_property": ["r²SCAN single point with electric field gradients, 2 runs (38 atoms, spin-polarised): 1.9 min (150 k-points) and 2.9 min (392 k-points) on 16 vCPUs.", "r²SCAN single point (38 atoms, 252 k-points, spin-polarised): 2.9 min on 16 vCPUs (AMD EPYC).", "Together these used 2.1 vCPU-hours."]}}